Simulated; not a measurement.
{"formula": "FeNiPtCu", "space_group": "I-4m2", "property": "Bader charges", "method": {"name": "r²SCAN, with Bader's analysis of the density", "program": "our DFT code", "known_error": "In our tests on over 100 crystals, our DFT code's and VASP's mean charges of an element differed by 0.01 e in the median, and by about 0.3 e at most, in perchlorates, where our DFT code's match a calculation with all the electrons."}, "notes": ["A Bader charge is not an oxidation state: in a salt it's usually smaller, and in an alloy it also counts how the atoms share the space.", "Our own script averages the atoms' charges, and gives any maximum of the density on a bond between two like atoms of a non-metal or metalloid to those atoms.", "Electrons between the atoms, as in an electride, count as an atom's unless the density has a maximum there.", "The values leave out spin–orbit coupling.", "The remaining notes are on the crystal's structure and ground state.", "r²SCAN puts the magnetic metals Cr, Fe and Co too low in energy beside many of their compounds, so one that has been made can seem unstable, most of all where that element is among its competing phases.", "r²SCAN can give a metal moments that are too large, or that the real one lacks, and can choose the wrong order."], "structure": {"cell": {"a": 3.755, "c": 7.062}, "sites": [["Fe", "2a", 0, 0, 0], ["Ni", "2c", 0, 0.5, 0.25], ["Pt", "2d", 0, 0.5, 0.75], ["Cu", "2b", 0, 0, 0.5]], "relaxed_in": "r²SCAN", "starting_structure": "a calculated one from the Alexandria database"}, "values": {"mean_charges_e": {"Fe": 0.74, "Ni": 0.05, "Pt": -0.93, "Cu": 0.13}, "mean_basin_volumes_Å3": {"Fe": 10.0, "Ni": 11.2, "Pt": 17.9, "Cu": 10.7}}, "ground_state": {"method": "r²SCAN", "program": "our DFT code", "energy_above_hull_meV_per_atom": 9, "magnetic_order": "ferromagnetic"}, "notes_on_the_results": {"notes": ["The remaining notes are on the crystal's structure and ground state.", "The crystal's relaxation began in space group F-43m with 4 atoms in the primitive cell, and didn't keep that symmetry."]}, "run_times": {"this_property": ["Our DFT code, r²SCAN single point with Bader charges (8 atoms, 968 k-points, spin-polarised): 3.5 min on 4 vCPUs (AMD EPYC)."]}}